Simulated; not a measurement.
{"formula": "Ba2HfTaS6", "space_group": "R-3m", "property": "band gap", "method": {"name": "HSE06, without phonons or spin–orbit coupling, but for the values that name the coupling", "program": "dft", "known_error": "In our tests on 27 semiconductors to which it gave under 1 eV, HSE06 missed the measured gap by 0.2 eV on average."}, "notes": ["HSE06's band edges were sought on its k-mesh, at points where the ground state's bands lie at or near their edges, and where its own levels pointed to a narrower gap. So a place that symmetry doesn't fix is usually taken from those bands, and is only rough.", "The change that spin–orbit coupling makes to the gap is from HSE06 made self-consistent with it.", "In our tests on 16 gaps under 4 eV, HSE06 with the coupling was 0.2 eV narrower than measured on average, and it can be 1 eV narrower in an ionic crystal.", "Coordinates of k are in the reciprocal axes of the conventional cell."], "caution": "The crystal's structure or ground state is in some doubt; see the notes after the results.", "values": {"band_gap_eV": 0.2, "gap_type": "indirect", "valence_top_at": "near k = (0.35, 0.3, 0.48)", "conduction_bottom_at": "zone-boundary point k = (0, 0, 1.5)", "least_direct_gap_eV": 0.5, "least_direct_gap_at": "zone-boundary point k = (0.5, 0, 0.5)", "band_gap_with_spin_orbit_eV": 0.14, "least_direct_gap_with_spin_orbit_eV": 0.5}, "structure": {"cell": {"a": 6.967, "c": 34.671}, "sites": [["Ba", "6c", 0, 0, 0.1269], ["Ba", "6c", 0, 0, 0.2924], ["Hf", "6c", 0, 0, 0.4167], ["Ta", "3a", 0, 0, 0], ["Ta", "3b", 0, 0, 0.5], ["S", "18h", 0.1643, 0.8357, 0.0401], ["S", "18h", 0.1645, 0.8355, 0.2078]], "relaxed_in": "r²SCAN", "starting_structure": "a calculated one from the Alexandria database"}, "ground_state": {"method": "r²SCAN", "program": "dft", "energy_above_hull_meV_per_atom": 49, "band_gap_eV": 0.0, "band_gap_with_spin_orbit_eV": 0.0, "magnetic_order": "none"}, "notes_on_the_results": {"notes": ["The remaining notes are on the crystal's structure and ground state.", "The ground state's bands, in r²SCAN, touch or overlap only slightly, and that functional can close a real gap.", "Spin–orbit coupling takes the ground state's density of states at the Fermi level from 0.09 to 0.12 per eV per atom."]}, "run_times": {"this_property": ["HSE06 single point with band energies, 6 runs (20 atoms): from 25 s (16 k-points, bands at 5 k-points) to 1.8 min (32 k-points, bands at 3 k-points) on 16 vCPUs, summing to 6.0 min.", "HSE06 single point, 3 runs (20 atoms): from 14 s (25 k-points) to 61 s (32 k-points) on 16 vCPUs, summing to 1.9 min.", "HSE06+SOC single point with band energies, 2 runs (20 atoms, 25 k-points): 8.6 min (bands at 3 k-points) and 9.9 min (bands at 6 k-points) on 16 vCPUs (Intel Xeon).", "Together these used 7.0 vCPU-hours."]}}